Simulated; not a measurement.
{"material": "amorphous SiO₂/largely crystalline HfO₂ with an oxide layer of Ce, at 3.6×10¹⁴ cations/cm²", "family": "thinner and thicker dipole layers between amorphous silica and largely crystalline hafnia", "design": {"dopant": "Ce", "codopant": null, "share": 50, "cations": 4}, "added_cations_1e14_per_cm2": {"Ce": 3.63}, "method": "Learned potentials made this structure. NEP89 quenched the two films, and PET-MAD relaxed them, and then, with every mass set to 25 u, melted the middle of the stack at 5000 K, held it at 3200 K for 4.5 ps, cooled it to 1400 K in 9 ps and then to 100 K, and relaxed it. r²SCAN at 500 eV (PAW, Γ point, dipole correction) then relaxed it for up to 12 steps, towards 0.12 eV/Å. Atoms tagged 0 stayed where the potentials put them, and those tagged 2 moved as one body. The undoped stacks' and crystalline oxides' values were calculated beforehand in the DFT code, with the same PAW files. A threshold shift is the vacuum step of a blank, which is the same stack with a layer of HfO₂, less this stack's. The blank's layer has as many cations as this one. What HSE06 adds to the blank is taken from a blank with eight. No cell was tested for whether bonds still join the silica to the hafnia.", "check_against_measurements": "At this dose the method failed its check. With La, Al and Y, mean shifts from the blank were 0.165 V off, where predicting no shift gives 0.166, though the three came out in the measured order. From the stack with no layer, which wasn't the check's zero, they were 0.05 V off. The measured values were interpolated or scaled from other doses, and the other elements and quantities are unchecked at this one. No measured shift was compared for Ce.", "limits": "There is no silicon channel, gate metal or fixed charge, and the layer was put at the interface by hand. The potentials have no explicit long-range electrostatics. PET-MAD's energies favour large dipoles more than r²SCAN's do, so it probably exaggerates differences between layers. The slab's free faces can set its gap. The melt's height is fixed by an assumed volume for each oxide, which the added thickness mostly repeats.", "note": "This is one small glass. Its step scatters from glass to glass by 0.6 to 1.2 V, depending on the layer, so only the mean of many is a prediction. A state's shares are as the DFT code divides it among the atoms, and another division would give other shares.", "zero_of_the_shifts": "The blank only adds HfO₂ to HfO₂, which should shift nothing, yet its vacuum step lies 0.21 ± 0.05 V from that of the stack with no layer, for an unknown cause. So the zero of these shifts is unsure by about that much, and those from the blank were mostly more negative than the measured ones.", "threshold_shift_of_all_cells_V": {"mean": -0.343, "standard_error": 0.061, "cells": 125, "mean_from_the_stack_with_no_layer": -0.133}, "r2SCAN": {"vacuum_step_hafnia_less_silica_eV": 0.21, "slab_gap_eV": 1.051, "highest_filled_state_shares": {"Si": 0.0, "O": 0.95, "Hf": 0.05, "Ce": 0.0}, "lowest_empty_state_shares": {"Si": 0.0, "O": 0.03, "Hf": 0.0, "Ce": 0.97}, "threshold_shift_V": -0.709, "largest_force_left_eV_per_angstrom": 0.102, "dopants": {"Ce": {"effective_coordination_number": 3.85, "oxygen_bond_angstrom": 2.171, "share_of_its_oxygens_on_Si": 0.53, "share_of_its_oxygens_on_Hf": 0.53}}, "Si_O_Si_bridges": 42, "oxygens_on_one_Si": 13, "O_O_bonds": 0}, "structure_from_the_learned_potentials": {"cell_angstrom": [10.5, 10.5, 29.0], "elements": "Si O O Si Si Si Si O O Si Si O Si O O O O O O Si O O Si O O O O Si O Si O Si O O O O O O Si O O O Si O Si O Si Si O Si O Si Si O O Si O O O O O O O Si O Si O O O O O O O O O O Hf O O O O O O Hf Hf O Hf Hf Hf Hf O Hf O O Hf Hf Hf O O O O O O Hf Hf O O O O O O O Hf O O Hf O O O O O Hf O Hf O O O O O O O Hf O Hf O Hf Hf O O O Hf O Hf Hf O O Ce O O O Ce Ce O Ce O O", "tags": "111001111100101010001101100110101000101010111000011100101001101101110101111211211211111112111211211121221121112122111221211122121221121121112211111111111111", "positions_angstrom": [[9.559, 9.555, 14.056], [1.76, 5.873, 10.557], [1.631, 7.016, 12.801], [3.596, 3.694, 6.6], [5.059, 10.08, 8.42], [4.357, 3.908, 12.31], [4.807, 9.855, 16.265], [10.024, 0.28, 15.001], [8.325, 4.23, 13.303], [1.905, 7.301, 11.257], [6.963, 6.134, 8.187], [6.933, 4.547, 8.478], [10.033, 9.343, 10.941], [4.485, 0.013, 5.209], [10.368, 5.758, 14.5], [4.47, 0.942, 7.723], [3.401, 7.767, 10.938], [0.477, 1.61, 7.867], [4.698, 9.013, 7.272], [1.615, 8.083, 7.059], [7.471, 6.331, 11.795], [10.075, 5.697, 9.344], [4.222, 6.594, 6.553], [4.021, 10.385, 12.026], [4.339, 2.285, 12.581], [10.227, 4.294, 7.209], [6.672, 10.283, 8.586], [4.502, 8.934, 11.289], [1.816, 1.474, 12.414], [5.058, 1.201, 6.206], [4.04, 4.191, 10.75], [3.952, 9.093, 5.808], [10.047, 10.469, 9.751], [4.401, 7.62, 5.272], [2.312, 8.982, 5.849], [0.42, 6.954, 6.986], [0.019, 8.312, 14.376], [8.428, 6.353, 7.485], [4.194, 3.049, 9.587], [5.656, 6.439, 7.295], [0.867, 8.456, 10.781], [4.059, 3.789, 8.147], [3.252, 1.306, 11.733], [3.295, 1.808, 10.169], [7.138, 3.236, 9.378], [4.502, 2.638, 5.756], [7.608, 0.792, 7.687], [0.862, 3.185, 7.684], [8.03, 2.126, 8.559], [7.326, 7.662, 10.858], [9.901, 10.034, 12.448], [0.661, 4.778, 10.168], [9.959, 5.845, 7.725], [2.048, 3.235, 6.584], [8.752, 8.384, 10.792], [10.395, 0.1, 8.12], [6.828, 7.112, 9.439], [1.39, 3.783, 9.11], [3.802, 5.15, 5.951], [4.407, 9.635, 9.771], [6.245, 8.822, 11.266], [8.996, 0.065, 7.258], [7.748, 1.281, 12.925], [0.894, 6.957, 14.241], [0.916, 9.347, 7.859], [7.377, 4.727, 12.106], [5.728, 2.51, 9.671], [3.436, 10.365, 17.033], [6.688, 1.162, 6.371], [0.053, 3.877, 11.351], [2.917, 7.122, 7.467], [2.305, 7.025, 15.11], [0.898, 6.342, 17.33], [9.64, 2.851, 18.836], [1.366, 0.833, 19.441], [6.832, 0.348, 23.791], [5.3, 4.359, 17.457], [8.746, 6.582, 16.579], [8.761, 6.125, 22.151], [6.124, 6.297, 20.824], [0.565, 2.98, 14.284], [10.026, 4.085, 21.409], [6.012, 9.566, 17.337], [7.893, 2.857, 17.805], [9.932, 7.61, 18.028], [3.642, 7.806, 17.757], [2.943, 1.634, 18.196], [5.196, 7.176, 19.252], [0.283, 2.414, 20.445], [5.359, 5.925, 22.66], [6.619, 8.557, 19.778], [5.785, 2.312, 20.643], [8.328, 1.036, 17.104], [3.672, 9.516, 22.619], [2.488, 9.114, 18.663], [10.404, 6.032, 20.868], [7.698, 7.703, 21.444], [3.645, 0.051, 19.587], [6.923, 3.953, 16.335], [8.448, 8.884, 17.329], [6.744, 4.926, 23.634], [0.763, 9.19, 17.286], [0.464, 7.626, 21.914], [5.592, 9.967, 22.6], [0.333, 4.312, 17.704], [4.722, 8.264, 12.912], [7.505, 2.791, 21.701], [3.589, 7.968, 20.245], [5.156, 0.476, 15.14], [3.911, 5.351, 18.776], [2.083, 2.588, 21.535], [9.892, 5.578, 18.978], [2.836, 0.66, 21.363], [6.157, 7.996, 22.771], [9.121, 7.689, 19.988], [7.408, 10.2, 18.739], [6.611, 1.529, 18.848], [6.477, 0.38, 20.983], [4.717, 4.212, 21.637], [6.871, 6.404, 14.766], [3.605, 6.656, 23.162], [3.064, 4.203, 20.529], [5.062, 8.39, 15.502], [10.258, 0.408, 17.03], [8.64, 9.382, 22.062], [9.984, 0.916, 21.506], [9.402, 10.283, 19.153], [8.996, 2.512, 23.74], [9.394, 3.759, 16.454], [1.932, 5.751, 21.128], [4.552, 1.402, 22.187], [2.794, 6.22, 16.861], [4.372, 5.384, 15.881], [8.274, 1.041, 22.621], [7.979, 9.178, 14.3], [10.279, 9.397, 20.818], [8.398, 4.168, 22.835], [6.144, 6.542, 17.604], [1.666, 3.488, 19.057], [1.317, 1.728, 16.84], [2.555, 7.784, 21.918], [1.55, 9.715, 21.667], [8.53, 5.118, 15.186], [7.051, 7.791, 16.285], [3.38, 4.542, 13.414], [0.97, 8.127, 19.495], [2.552, 2.906, 15.009], [4.052, 2.779, 16.889], [7.694, 3.76, 10.82], [5.808, 4.589, 12.612], [10.098, 2.278, 12.702], [4.661, 6.605, 14.07], [6.494, 3.889, 19.006], [6.341, 0.036, 13.378], [1.93, 4.345, 16.371], [4.051, 2.602, 19.601]]}, "structure_after_r2SCAN": {"cell_angstrom": [10.5, 10.5, 29.0], "elements": "Si O O Si Si Si Si O O Si Si O Si O O O O O O Si O O Si O O O O Si O Si O Si O O O O O O Si O O O Si O Si O Si Si O Si O Si Si O O Si O O O O O O O Si O Si O O O O O O O O O O Hf O O O O O O Hf Hf O Hf Hf Hf Hf O Hf O O Hf Hf Hf O O O O O O Hf Hf O O O O O O O Hf O O Hf O O O O O Hf O Hf O O O O O O O Hf O Hf O Hf Hf O O O Hf O Hf Hf O O Ce O O O Ce Ce O Ce O O", "tags": "111001111100101010001101100110101000101010111000011100101001101101110101111211211211111112111211211121221121112122111221211122121221121121112211111111111111", "positions_angstrom": [[9.785, 9.795, 14.071], [1.908, 6.033, 10.442], [1.387, 7.121, 12.693], [3.596, 3.694, 6.6], [5.059, 10.08, 8.42], [4.45, 4.14, 12.284], [5.075, 10.268, 16.237], [10.257, 0.646, 14.856], [8.546, 4.464, 13.322], [2.004, 7.42, 11.261], [6.963, 6.134, 8.187], [6.933, 4.547, 8.478], [10.151, 9.367, 10.915], [4.485, 0.013, 5.209], [10.59, 6.03, 14.63], [4.47, 0.942, 7.723], [3.559, 7.865, 11.35], [0.477, 1.61, 7.867], [4.698, 9.013, 7.272], [1.615, 8.083, 7.059], [7.45, 6.399, 11.802], [10.138, 5.732, 9.342], [4.222, 6.594, 6.553], [4.225, 10.671, 11.937], [4.04, 2.583, 12.656], [10.227, 4.294, 7.209], [6.672, 10.283, 8.586], [4.658, 9.122, 11.356], [1.714, 1.341, 12.145], [5.058, 1.201, 6.206], [4.183, 4.38, 10.709], [3.952, 9.093, 5.808], [10.038, 10.492, 9.738], [4.401, 7.62, 5.272], [2.312, 8.982, 5.849], [0.42, 6.954, 6.986], [0.267, 8.616, 14.539], [8.428, 6.353, 7.485], [4.287, 3.17, 9.607], [5.656, 6.439, 7.295], [1.07, 8.622, 10.677], [4.059, 3.789, 8.147], [3.238, 1.452, 11.692], [3.339, 1.978, 10.154], [7.219, 3.271, 9.407], [4.502, 2.638, 5.756], [7.608, 0.792, 7.687], [0.862, 3.185, 7.684], [8.03, 2.126, 8.559], [7.432, 7.707, 10.813], [9.993, 10.037, 12.42], [0.794, 4.888, 10.149], [9.959, 5.845, 7.725], [2.048, 3.235, 6.584], [8.917, 8.322, 10.77], [10.395, 0.1, 8.12], [6.884, 7.123, 9.428], [1.39, 3.783, 9.11], [3.802, 5.15, 5.951], [4.401, 9.583, 9.767], [6.387, 8.905, 11.169], [8.996, 0.065, 7.258], [8.007, 1.467, 12.852], [1.074, 7.232, 14.259], [0.916, 9.347, 7.859], [7.542, 4.781, 12.107], [5.801, 2.583, 9.774], [3.746, 10.865, 17.006], [6.688, 1.162, 6.371], [0.274, 4.045, 11.417], [2.917, 7.122, 7.467], [2.586, 7.349, 14.935], [1.169, 6.856, 17.234], [9.916, 3.346, 18.83], [1.681, 1.346, 19.46], [7.122, 0.871, 23.769], [5.585, 4.873, 17.521], [8.954, 6.979, 16.57], [9.052, 6.648, 22.129], [6.392, 6.826, 20.792], [1.073, 3.188, 14.176], [10.316, 4.607, 21.387], [6.322, 10.021, 17.268], [8.176, 3.308, 17.789], [10.228, 8.093, 18.004], [3.885, 8.318, 17.716], [3.225, 2.133, 18.221], [5.477, 7.704, 19.239], [0.565, 2.946, 20.443], [5.65, 6.448, 22.638], [6.908, 9.07, 19.73], [6.088, 2.823, 20.62], [8.62, 1.495, 17.05], [3.963, 10.039, 22.597], [2.768, 9.628, 18.663], [10.697, 6.559, 20.855], [7.989, 8.226, 21.422], [3.958, 0.579, 19.562], [7.166, 4.391, 16.34], [8.745, 9.334, 17.286], [7.035, 5.449, 23.612], [1.062, 9.698, 17.262], [0.755, 8.149, 21.892], [5.882, 10.49, 22.578], [0.595, 4.801, 17.684], [5.056, 8.766, 13.025], [7.796, 3.314, 21.679], [3.873, 8.506, 20.214], [5.432, 0.831, 15.047], [4.167, 5.874, 18.75], [2.374, 3.111, 21.513], [10.21, 6.093, 18.949], [3.127, 1.183, 21.341], [6.448, 8.518, 22.749], [9.41, 8.199, 19.965], [7.715, 10.679, 18.68], [6.89, 1.996, 18.797], [6.768, 0.903, 20.961], [5.008, 4.735, 21.615], [7.092, 6.785, 14.729], [3.896, 7.179, 23.14], [3.35, 4.72, 20.526], [5.297, 8.772, 15.519], [10.543, 0.87, 16.944], [8.931, 9.905, 22.04], [10.275, 1.439, 21.484], [9.714, 10.78, 19.09], [9.287, 3.035, 23.718], [9.667, 4.163, 16.441], [2.223, 6.274, 21.106], [4.843, 1.925, 22.165], [3.066, 6.737, 16.808], [4.631, 5.817, 15.862], [8.565, 1.564, 22.599], [8.205, 9.443, 14.404], [10.569, 9.924, 20.802], [8.689, 4.69, 22.814], [6.381, 6.983, 17.594], [1.941, 3.992, 19.036], [1.602, 2.187, 16.826], [2.846, 8.306, 21.896], [1.841, 10.238, 21.645], [8.729, 5.478, 15.197], [7.344, 8.227, 16.256], [3.648, 5.021, 13.356], [1.248, 8.618, 19.465], [2.93, 3.405, 15.102], [4.336, 3.263, 16.864], [7.887, 3.837, 10.796], [6.013, 4.457, 12.615], [10.33, 2.417, 12.766], [4.986, 6.942, 14.04], [6.82, 4.375, 19.007], [6.581, 0.224, 13.344], [2.213, 4.832, 16.408], [4.369, 3.161, 19.539]]}, "run_times": ["melt and quench of 2 cells with the learned potential PET-MAD, 64 runs (156 atoms): 2,606 to 5,207 s each on 4 vCPUs (AMD EPYC, Intel Xeon).", "r²SCAN relaxation, 128 runs (156 atoms): 310 to 4,120 s each on 16 vCPUs (AMD EPYC, Intel Xeon).", "HSE06 single point, 4 runs (156 atoms): 414 to 1,351 s each on 16 vCPUs (AMD EPYC)."]}